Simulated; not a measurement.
{"material": "amorphous Zr₀.₈La₀.₂O₁.₉ on 4H-SiC", "family": "amorphous insulators on GaN and silicon carbide", "design": {"channel": "4H-SiC", "host": "Zr", "guest": "La", "share": 0.2, "nitrogen": 0}, "what": "one periodic stack of amorphous Zr₀.₈La₀.₂O₁.₉ and 4H-SiC(0001), with two interfaces", "formula": "La6Zr24C120H24O69Si120", "method": "Quenched from the melt with the learned potential PET-MAD, and partly relaxed in r²SCAN with the channel's inner planes held. The barriers use this stack's line-up, HSE06 edges for the channel, and dielectric-dependent PBE0 edges for the vibrating glass. The channel is two mirrored halves, whose backs are capped with hydrogen and face each other across a gap.", "check_against_measurements": {"summary": "Barriers for holes were compared with 18 photoemission values from three groups, mostly of simple oxides on GaN. A change of insulator within one group's values was 0.63 eV off, against 1.03 eV for predicting no change, but among the metal oxides alone it was hardly better than predicting no change. Barriers for electrons failed the same check (1.6 eV off, no better than no change), and oxynitrides, the interface's own dipole and the other properties are unchecked.", "properties": {"barrier for holes": {"bar": "missed, with an error in a change of 0.63 eV, where 0.5 was allowed and predicting no change gives 1.03", "least_change_taken_as_resolved": "0.65 eV"}}, "failed": {"barrier for electrons": "an error in a change of 1.63 eV, against a bar of 0.50 and 1.60 for predicting no change"}}, "known_limit": "Against 12 measured cases on GaN and SiC, ten of this method's conduction edges were within about 0.8 eV, as often high as low. MgO's was about 3 eV too low, and that of an oxide of Al and Ti 1.5 eV too high. So a change in the barrier for electrons between insulators was no better than predicting none.", "caveats": ["By our own rule, a cell is partly crystallised if its cations' strongest Bragg peak is over half a perfect crystal's. Glassy ones have 0.15 to 0.4 of it, and some lie between.", "The hybrid's gaps of these glasses can miss those of real films by about 2 eV either way. Silica's is 9.9 eV against a measured 8.9 (Afanas'ev and Stesmans, 2000), and MgO's barriers on GaN are 2.3 eV for holes and 0.1 for electrons, against a measured 1.2 and 2.8 (Supardan and colleagues, 2019)."], "quench_ps": 13.8, "partly_crystallised": false, "strongest_bragg_peak_of_the_cations": 0.331, "barriers_ev": {"electrons": 0.316, "holes": 2.253}, "r2scan_gap_at_one_k_point_ev": 2.145, "largest_force_left_ev_angstrom": 0.588, "structure_from_learned_potential": {"lattice_angstrom": [[9.228, 5.328, 0.0], [-9.228, 5.328, 0.0], [0.0, 0.0, 43.841]], "sites_fractional": [["Si", 0.0034, 0.5016, 0.6252], ["Si", 0.1679, 0.8366, 0.6266], ["Si", 0.0001, 0.0026, 0.626], ["Si", 0.1683, 0.3353, 0.6251], ["Si", 0.336, 0.6714, 0.6263], ["Si", 0.334, 0.1679, 0.6262], ["Si", 0.5035, 0.5032, 0.6258], ["Si", 0.6665, 0.837, 0.6251], ["Si", 0.5024, 0.0052, 0.6248], ["Si", 0.6711, 0.3384, 0.6256], ["Si", 0.8375, 0.672, 0.6253], ["Si", 0.8361, 0.1702, 0.6232], ["C", 0.1692, 0.6696, 0.6118], ["C", 0.3343, 0.0024, 0.6113], ["C", 0.1682, 0.1679, 0.6114], ["C", 0.337, 0.5045, 0.6117], ["C", 0.5008, 0.8367, 0.6109], ["C", 0.5018, 0.3353, 0.6117], ["C", 0.6694, 0.6702, 0.6114], ["C", 0.8337, 0.0012, 0.6107], ["C", 0.6684, 0.1713, 0.6107], ["C", 0.8367, 0.5042, 0.6113], ["C", 0.0019, 0.8364, 0.6111], ["C", 0.0029, 0.3366, 0.6101], ["Si", 0.1672, 0.6673, 0.5682], ["Si", 0.3331, 0.0003, 0.5681], ["Si", 0.1669, 0.1666, 0.5681], ["Si", 0.3341, 0.501, 0.5682], ["Si", 0.4998, 0.8336, 0.5678], ["Si", 0.5, 0.3334, 0.5681], ["Si", 0.6671, 0.6673, 0.5679], ["Si", 0.8334, 0.9998, 0.5677], ["Si", 0.6665, 0.1676, 0.5676], ["Si", 0.8339, 0.5008, 0.5679], ["Si", 0.0003, 0.8338, 0.568], ["Si", 0.0007, 0.3341, 0.5674], ["C", 0.1667, 0.5, 0.5534], ["C", 0.3333, 0.8333, 0.5534], ["C", 0.1667, 1.0, 0.5534], ["C", 0.3333, 0.3333, 0.5534], ["C", 0.5, 0.6667, 0.5534], ["C", 0.5, 0.1667, 0.5534], ["C", 0.6667, 0.5, 0.5534], ["C", 0.8333, 0.8333, 0.5534], ["C", 0.6667, 1.0, 0.5534], ["C", 0.8333, 0.3333, 0.5534], ["C", 0.0, 0.6667, 0.5534], ["C", 0.0, 0.1667, 0.5534], ["Si", 0.1667, 0.5, 0.5102], ["Si", 0.3333, 0.8333, 0.5102], ["Si", 0.1667, 1.0, 0.5102], ["Si", 0.3333, 0.3333, 0.5102], ["Si", 0.5, 0.6667, 0.5102], ["Si", 0.5, 0.1667, 0.5102], ["Si", 0.6667, 0.5, 0.5102], ["Si", 0.8333, 0.8333, 0.5102], ["Si", 0.6667, 1.0, 0.5102], ["Si", 0.8333, 0.3333, 0.5102], ["Si", 0.0, 0.6667, 0.5102], ["Si", 0.0, 0.1667, 0.5102], ["C", 0.1667, 0.6667, 0.4958], ["C", 0.3333, 0.0, 0.4958], ["C", 0.1667, 0.1667, 0.4958], ["C", 0.3333, 0.5, 0.4958], ["C", 0.5, 0.8333, 0.4958], ["C", 0.5, 0.3333, 0.4958], ["C", 0.6667, 0.6667, 0.4958], ["C", 0.8333, 0.0, 0.4958], ["C", 0.6667, 0.1667, 0.4958], ["C", 0.8333, 0.5, 0.4958], ["C", 0.0, 0.8333, 0.4958], ["C", 0.0, 0.3333, 0.4958], ["Si", 0.1667, 0.6667, 0.4528], ["Si", 0.3333, 0.0, 0.4528], ["Si", 0.1667, 0.1667, 0.4528], ["Si", 0.3333, 0.5, 0.4528], ["Si", 0.5, 0.8333, 0.4528], ["Si", 0.5, 0.3333, 0.4528], ["Si", 0.6667, 0.6667, 0.4528], ["Si", 0.8333, 0.0, 0.4528], ["Si", 0.6667, 0.1667, 0.4528], ["Si", 0.8333, 0.5, 0.4528], ["Si", 0.0, 0.8333, 0.4528], ["Si", 0.0, 0.3333, 0.4528], ["C", 1.0, 0.5, 0.4386], ["C", 0.1667, 0.8333, 0.4386], ["C", 0.0, 0.0, 0.4386], ["C", 0.1667, 0.3333, 0.4386], ["C", 0.3333, 0.6667, 0.4386], ["C", 0.3333, 0.1667, 0.4386], ["C", 0.5, 0.5, 0.4386], ["C", 0.6667, 0.8333, 0.4386], ["C", 0.5, 1.0, 0.4386], ["C", 0.6667, 0.3333, 0.4386], ["C", 0.8333, 0.6667, 0.4386], ["C", 0.8333, 0.1667, 0.4386], ["Si", 1.0, 0.5, 0.3954], ["Si", 0.1667, 0.8333, 0.3954], ["Si", 0.0, 0.0, 0.3954], ["Si", 0.1667, 0.3333, 0.3954], ["Si", 0.3333, 0.6667, 0.3954], ["Si", 0.3333, 0.1667, 0.3954], ["Si", 0.5, 0.5, 0.3954], ["Si", 0.6667, 0.8333, 0.3954], ["Si", 0.5, 1.0, 0.3954], ["Si", 0.6667, 0.3333, 0.3954], ["Si", 0.8333, 0.6667, 0.3954], ["Si", 0.8333, 0.1667, 0.3954], ["C", 0.1667, 0.6667, 0.381], ["C", 0.3333, 0.0, 0.381], ["C", 0.1667, 0.1667, 0.381], ["C", 0.3333, 0.5, 0.381], ["C", 0.5, 0.8333, 0.381], ["C", 0.5, 0.3333, 0.381], ["C", 0.6667, 0.6667, 0.381], ["C", 0.8333, 0.0, 0.381], ["C", 0.6667, 0.1667, 0.381], ["C", 0.8333, 0.5, 0.381], ["C", 0.0, 0.8333, 0.381], ["C", 0.0, 0.3333, 0.381], ["H", 0.1667, 0.6667, 0.3566], ["H", 0.3333, 0.0, 0.3566], ["H", 0.1667, 0.1667, 0.3566], ["H", 0.3333, 0.5, 0.3566], ["H", 0.5, 0.8333, 0.3566], ["H", 0.5, 0.3333, 0.3566], ["H", 0.6667, 0.6667, 0.3566], ["H", 0.8333, 0.0, 0.3566], ["H", 0.6667, 0.1667, 0.3566], ["H", 0.8333, 0.5, 0.3566], ["H", 0.0, 0.8333, 0.3566], ["H", 0.0, 0.3333, 0.3566], ["Si", 0.9987, 0.5019, 0.002], ["Si", 0.1681, 0.8347, 0.9985], ["Si", 0.9985, 0.0011, 0.9991], ["Si", 0.1683, 0.3363, 0.0], ["Si", 0.334, 0.6666, 0.001], ["Si", 0.3343, 0.1665, 0.0001], ["Si", 0.4974, 0.4978, 0.998], ["Si", 0.6641, 0.8345, 0.9998], ["Si", 0.4995, 0.999, 0.0002], ["Si", 0.6664, 0.3343, 0.0016], ["Si", 0.8311, 0.6702, 0.0017], ["Si", 0.8374, 0.1722, 0.9985], ["C", 0.167, 0.6686, 0.014], ["C", 0.3327, 0.9998, 0.0142], ["C", 0.1665, 0.1673, 0.0131], ["C", 0.3349, 0.5001, 0.0142], ["C", 0.4994, 0.8337, 0.0148], ["C", 0.4992, 0.3346, 0.0143], ["C", 0.6623, 0.6658, 0.0139], ["C", 0.8326, 0.0024, 0.0134], ["C", 0.6681, 0.1672, 0.0136], ["C", 0.8323, 0.5027, 0.015], ["C", 0.0015, 0.8354, 0.0137], ["C", 0.0015, 0.3359, 0.0147], ["Si", 0.1669, 0.6674, 0.0574], ["Si", 0.3329, 0.9998, 0.0573], ["Si", 0.1664, 0.1666, 0.057], ["Si", 0.334, 0.4999, 0.0574], ["Si", 0.5001, 0.8335, 0.0576], ["Si", 0.4997, 0.3339, 0.0574], ["Si", 0.6652, 0.6661, 0.0573], ["Si", 0.8332, 0.0007, 0.0569], ["Si", 0.667, 0.1664, 0.0572], ["Si", 0.8331, 0.5005, 0.058], ["Si", 0.0007, 0.8341, 0.0572], ["Si", 0.0003, 0.3334, 0.0576], ["C", 0.1667, 0.5, 0.0717], ["C", 0.3333, 0.8333, 0.0717], ["C", 0.1667, 1.0, 0.0717], ["C", 0.3333, 0.3333, 0.0717], ["C", 0.5, 0.6667, 0.0717], ["C", 0.5, 0.1667, 0.0717], ["C", 0.6667, 0.5, 0.0717], ["C", 0.8333, 0.8333, 0.0717], ["C", 0.6667, 1.0, 0.0717], ["C", 0.8333, 0.3333, 0.0717], ["C", 0.0, 0.6667, 0.0717], ["C", 0.0, 0.1667, 0.0717], ["Si", 0.1667, 0.5, 0.1149], ["Si", 0.3333, 0.8333, 0.1149], ["Si", 0.1667, 1.0, 0.1149], ["Si", 0.3333, 0.3333, 0.1149], ["Si", 0.5, 0.6667, 0.1149], ["Si", 0.5, 0.1667, 0.1149], ["Si", 0.6667, 0.5, 0.1149], ["Si", 0.8333, 0.8333, 0.1149], ["Si", 0.6667, 1.0, 0.1149], ["Si", 0.8333, 0.3333, 0.1149], ["Si", 0.0, 0.6667, 0.1149], ["Si", 0.0, 0.1667, 0.1149], ["C", 0.1667, 0.6667, 0.1292], ["C", 0.3333, 0.0, 0.1292], ["C", 0.1667, 0.1667, 0.1292], ["C", 0.3333, 0.5, 0.1292], ["C", 0.5, 0.8333, 0.1292], ["C", 0.5, 0.3333, 0.1292], ["C", 0.6667, 0.6667, 0.1292], ["C", 0.8333, 0.0, 0.1292], ["C", 0.6667, 0.1667, 0.1292], ["C", 0.8333, 0.5, 0.1292], ["C", 0.0, 0.8333, 0.1292], ["C", 0.0, 0.3333, 0.1292], ["Si", 0.1667, 0.6667, 0.1723], ["Si", 0.3333, 0.0, 0.1723], ["Si", 0.1667, 0.1667, 0.1723], ["Si", 0.3333, 0.5, 0.1723], ["Si", 0.5, 0.8333, 0.1723], ["Si", 0.5, 0.3333, 0.1723], ["Si", 0.6667, 0.6667, 0.1723], ["Si", 0.8333, 0.0, 0.1723], ["Si", 0.6667, 0.1667, 0.1723], ["Si", 0.8333, 0.5, 0.1723], ["Si", 0.0, 0.8333, 0.1723], ["Si", 0.0, 0.3333, 0.1723], ["C", 1.0, 0.5, 0.1865], ["C", 0.1667, 0.8333, 0.1865], ["C", 0.0, 0.0, 0.1865], ["C", 0.1667, 0.3333, 0.1865], ["C", 0.3333, 0.6667, 0.1865], ["C", 0.3333, 0.1667, 0.1865], ["C", 0.5, 0.5, 0.1865], ["C", 0.6667, 0.8333, 0.1865], ["C", 0.5, 1.0, 0.1865], ["C", 0.6667, 0.3333, 0.1865], ["C", 0.8333, 0.6667, 0.1865], ["C", 0.8333, 0.1667, 0.1865], ["Si", 1.0, 0.5, 0.2297], ["Si", 0.1667, 0.8333, 0.2297], ["Si", 0.0, 0.0, 0.2297], ["Si", 0.1667, 0.3333, 0.2297], ["Si", 0.3333, 0.6667, 0.2297], ["Si", 0.3333, 0.1667, 0.2297], ["Si", 0.5, 0.5, 0.2297], ["Si", 0.6667, 0.8333, 0.2297], ["Si", 0.5, 1.0, 0.2297], ["Si", 0.6667, 0.3333, 0.2297], ["Si", 0.8333, 0.6667, 0.2297], ["Si", 0.8333, 0.1667, 0.2297], ["C", 0.1667, 0.6667, 0.2441], ["C", 0.3333, 0.0, 0.2441], ["C", 0.1667, 0.1667, 0.2441], ["C", 0.3333, 0.5, 0.2441], ["C", 0.5, 0.8333, 0.2441], ["C", 0.5, 0.3333, 0.2441], ["C", 0.6667, 0.6667, 0.2441], ["C", 0.8333, 0.0, 0.2441], ["C", 0.6667, 0.1667, 0.2441], ["C", 0.8333, 0.5, 0.2441], ["C", 0.0, 0.8333, 0.2441], ["C", 0.0, 0.3333, 0.2441], ["H", 0.1667, 0.6667, 0.2685], ["H", 0.3333, 0.0, 0.2685], ["H", 0.1667, 0.1667, 0.2685], ["H", 0.3333, 0.5, 0.2685], ["H", 0.5, 0.8333, 0.2685], ["H", 0.5, 0.3333, 0.2685], ["H", 0.6667, 0.6667, 0.2685], ["H", 0.8333, 0.0, 0.2685], ["H", 0.6667, 0.1667, 0.2685], ["H", 0.8333, 0.5, 0.2685], ["H", 0.0, 0.8333, 0.2685], ["H", 0.0, 0.3333, 0.2685], ["O", 0.8382, 0.6741, 0.6641], ["Zr", 0.4221, 0.6129, 0.9287], ["O", 0.3013, 0.8595, 0.7893], ["O", 0.6683, 0.342, 0.9641], ["O", 0.6688, 0.1144, 0.8473], ["O", 0.3475, 0.7519, 0.8433], ["O", 0.6218, 0.0335, 0.7787], ["O", 0.4868, 0.487, 0.9591], ["O", 0.9873, 0.5006, 0.9641], ["O", 0.8764, 0.2671, 0.7998], ["O", 0.0152, 0.5246, 0.9075], ["O", 0.6265, 0.6961, 0.9098], ["Zr", 0.3442, 0.9141, 0.9301], ["O", 0.9476, 0.258, 0.895], ["O", 0.0259, 0.6778, 0.7223], ["O", 0.1703, 0.3487, 0.9625], ["O", 0.0381, 0.2385, 0.7214], ["O", 0.2176, 0.0453, 0.7614], ["Zr", 0.4514, 0.6643, 0.8206], ["Zr", 0.5018, 0.3186, 0.6921], ["O", 0.6661, 0.0066, 0.7191], ["Zr", 0.5506, 0.4265, 0.8301], ["O", 0.9247, 0.8305, 0.8395], ["Zr", 0.8551, 0.1814, 0.7034], ["Zr", 0.6838, 0.874, 0.7523], ["O", 0.1705, 0.4526, 0.8402], ["Zr", 0.8759, 0.5298, 0.6932], ["O", 0.1916, 0.0303, 0.8333], ["O", 0.4612, 0.1143, 0.9108], ["La", 0.3546, 0.3015, 0.7634], ["Zr", 0.1046, 0.2691, 0.8694], ["O", 0.5408, 0.7332, 0.7805], ["Zr", 0.7246, 0.742, 0.8668], ["O", 0.1682, 0.3409, 0.6616], ["O", 0.7069, 0.4298, 0.9099], ["O", 0.7463, 0.5642, 0.8527], ["O", 0.9738, 0.1295, 0.8379], ["O", 0.5022, 0.2046, 0.7306], ["O", 0.6789, 0.3516, 0.6636], ["O", 0.212, 0.8629, 0.885], ["O", 0.8719, 0.9357, 0.8916], ["O", 0.2396, 0.4738, 0.9025], ["O", 0.13, 0.2291, 0.7863], ["Zr", 0.0927, 0.3917, 0.7961], ["O", 0.4898, 0.9869, 0.9632], ["O", 0.1763, 0.8344, 0.9607], ["Zr", 0.426, 0.0246, 0.7622], ["O", 0.5141, 0.5751, 0.8548], ["La", 0.0955, 0.9405, 0.6998], ["Zr", 0.771, 0.055, 0.8175], ["O", 0.7111, 0.4991, 0.797], ["O", 0.401, 0.4547, 0.8054], ["O", 0.506, 0.0052, 0.6623], ["O", 0.3505, 0.1716, 0.9628], ["O", 0.3421, 0.8629, 0.7278], ["O", 0.9832, 0.99, 0.9618], ["O", 0.8513, 0.964, 0.7837], ["O", 0.9965, 0.9994, 0.6631], ["Zr", 0.8838, 0.5744, 0.9317], ["O", 0.8428, 0.3537, 0.7191], ["O", 0.6535, 0.8292, 0.6629], ["O", 0.9298, 0.7517, 0.9077], ["O", 0.9839, 0.5364, 0.7869], ["O", 0.3733, 0.3745, 0.7149], ["O", 0.3711, 0.7611, 0.908], ["Zr", 0.072, 0.9408, 0.8748], ["O", 0.8386, 0.1738, 0.66], ["O", 0.0139, 0.593, 0.849], ["O", 0.4883, 0.2024, 0.7939], ["La", 0.7374, 0.3322, 0.7681], ["O", 0.6551, 0.8397, 0.8368], ["Zr", 0.1939, 0.6395, 0.8745], ["Zr", 0.0237, 0.3584, 0.9363], ["O", 0.018, 0.795, 0.7846], ["O", 0.6613, 0.8276, 0.9624], ["La", 0.786, 0.3458, 0.869], ["Zr", 0.9096, 0.6439, 0.8173], ["Zr", 0.0633, 0.0042, 0.7964], ["O", 0.1759, 0.1491, 0.8884], ["O", 0.5225, 0.7146, 0.7171], ["Zr", 0.6719, 0.6866, 0.6931], ["O", 0.3434, 0.1717, 0.6641], ["O", 0.8617, 0.1989, 0.9612], ["O", 0.1645, 0.8429, 0.6636], ["O", 0.8277, 0.6785, 0.9638], ["La", 0.2287, 0.4701, 0.7025], ["Zr", 0.826, 0.8502, 0.9344], ["Zr", 0.1433, 0.7046, 0.7619], ["O", 0.5167, 0.5063, 0.6637], ["La", 0.4129, 0.0239, 0.8424], ["O", 0.5328, 0.2738, 0.8567], ["Zr", 0.5114, 0.292, 0.934], ["Zr", 0.4732, 0.8579, 0.6931], ["O", 0.339, 0.6632, 0.9638], ["O", 0.3428, 0.6837, 0.6645], ["O", 0.814, 0.8338, 0.7229], ["O", 0.6859, 0.5114, 0.7125], ["O", 0.0007, 0.5011, 0.6629], ["O", 0.2065, 0.5457, 0.7636]]}, "structure_after_r2scan": {"lattice_angstrom": [[9.228, 5.328, 0.0], [-9.228, 5.328, 0.0], [0.0, 0.0, 43.841]], "sites_fractional": [["Si", 0.0041, 0.502, 0.6241], ["Si", 0.1683, 0.8364, 0.6262], ["Si", 0.9973, 0.0037, 0.6276], ["Si", 0.164, 0.3333, 0.6259], ["Si", 0.3359, 0.6699, 0.6263], ["Si", 0.3339, 0.1669, 0.6257], ["Si", 0.5027, 0.4997, 0.6254], ["Si", 0.6661, 0.8327, 0.6252], ["Si", 0.5019, 0.0032, 0.6241], ["Si", 0.6703, 0.3353, 0.6248], ["Si", 0.8378, 0.6696, 0.626], ["Si", 0.8336, 0.1703, 0.6233], ["C", 0.17, 0.67, 0.6113], ["C", 0.3341, 0.0015, 0.6109], ["C", 0.1661, 0.1668, 0.6122], ["C", 0.3347, 0.5012, 0.6124], ["C", 0.501, 0.8346, 0.6108], ["C", 0.5015, 0.3336, 0.6111], ["C", 0.6693, 0.6673, 0.6114], ["C", 0.8325, 0.0006, 0.6112], ["C", 0.6671, 0.1693, 0.61], ["C", 0.8362, 0.5029, 0.6111], ["C", 0.0009, 0.8376, 0.6122], ["C", 0.0014, 0.3354, 0.6097], ["Si", 0.1677, 0.6675, 0.568], ["Si", 0.3332, 0.0001, 0.5679], ["Si", 0.1661, 0.1661, 0.5684], ["Si", 0.3334, 0.5001, 0.5684], ["Si", 0.4999, 0.8332, 0.5678], ["Si", 0.5001, 0.3331, 0.5679], ["Si", 0.6674, 0.6667, 0.568], ["Si", 0.8333, 0.9996, 0.568], ["Si", 0.6664, 0.1672, 0.5673], ["Si", 0.8337, 0.5006, 0.5678], ["Si", 1.0, 0.8344, 0.5685], ["Si", 0.0005, 0.3337, 0.5673], ["C", 0.1667, 0.5, 0.5534], ["C", 0.3333, 0.8333, 0.5534], ["C", 0.1667, 1.0, 0.5534], ["C", 0.3333, 0.3333, 0.5534], ["C", 0.5, 0.6667, 0.5534], ["C", 0.5, 0.1667, 0.5534], ["C", 0.6667, 0.5, 0.5534], ["C", 0.8333, 0.8333, 0.5534], ["C", 0.6667, 1.0, 0.5534], ["C", 0.8333, 0.3333, 0.5534], ["C", 0.0, 0.6667, 0.5534], ["C", 0.0, 0.1667, 0.5534], ["Si", 0.1667, 0.5, 0.5102], ["Si", 0.3333, 0.8333, 0.5102], ["Si", 0.1667, 1.0, 0.5102], ["Si", 0.3333, 0.3333, 0.5102], ["Si", 0.5, 0.6667, 0.5102], ["Si", 0.5, 0.1667, 0.5102], ["Si", 0.6667, 0.5, 0.5102], ["Si", 0.8333, 0.8333, 0.5102], ["Si", 0.6667, 1.0, 0.5102], ["Si", 0.8333, 0.3333, 0.5102], ["Si", 0.0, 0.6667, 0.5102], ["Si", 0.0, 0.1667, 0.5102], ["C", 0.1667, 0.6667, 0.4958], ["C", 0.3333, 0.0, 0.4958], ["C", 0.1667, 0.1667, 0.4958], ["C", 0.3333, 0.5, 0.4958], ["C", 0.5, 0.8333, 0.4958], ["C", 0.5, 0.3333, 0.4958], ["C", 0.6667, 0.6667, 0.4958], ["C", 0.8333, 0.0, 0.4958], ["C", 0.6667, 0.1667, 0.4958], ["C", 0.8333, 0.5, 0.4958], ["C", 0.0, 0.8333, 0.4958], ["C", 0.0, 0.3333, 0.4958], ["Si", 0.1667, 0.6667, 0.4528], ["Si", 0.3333, 0.0, 0.4528], ["Si", 0.1667, 0.1667, 0.4528], ["Si", 0.3333, 0.5, 0.4528], ["Si", 0.5, 0.8333, 0.4528], ["Si", 0.5, 0.3333, 0.4528], ["Si", 0.6667, 0.6667, 0.4528], ["Si", 0.8333, 0.0, 0.4528], ["Si", 0.6667, 0.1667, 0.4528], ["Si", 0.8333, 0.5, 0.4528], ["Si", 0.0, 0.8333, 0.4528], ["Si", 0.0, 0.3333, 0.4528], ["C", 1.0, 0.5, 0.4386], ["C", 0.1667, 0.8333, 0.4386], ["C", 0.0, 0.0, 0.4386], ["C", 0.1667, 0.3333, 0.4386], ["C", 0.3333, 0.6667, 0.4386], ["C", 0.3333, 0.1667, 0.4386], ["C", 0.5, 0.5, 0.4386], ["C", 0.6667, 0.8333, 0.4386], ["C", 0.5, 1.0, 0.4386], ["C", 0.6667, 0.3333, 0.4386], ["C", 0.8333, 0.6667, 0.4386], ["C", 0.8333, 0.1667, 0.4386], ["Si", 1.0, 0.5, 0.3954], ["Si", 0.1667, 0.8333, 0.3954], ["Si", 0.0, 0.0, 0.3954], ["Si", 0.1667, 0.3333, 0.3954], ["Si", 0.3333, 0.6667, 0.3954], ["Si", 0.3333, 0.1667, 0.3954], ["Si", 0.5, 0.5, 0.3954], ["Si", 0.6667, 0.8333, 0.3954], ["Si", 0.5, 1.0, 0.3954], ["Si", 0.6667, 0.3333, 0.3954], ["Si", 0.8333, 0.6667, 0.3954], ["Si", 0.8333, 0.1667, 0.3954], ["C", 0.1667, 0.6667, 0.381], ["C", 0.3333, 0.0, 0.381], ["C", 0.1667, 0.1667, 0.381], ["C", 0.3333, 0.5, 0.381], ["C", 0.5, 0.8333, 0.381], ["C", 0.5, 0.3333, 0.381], ["C", 0.6667, 0.6667, 0.381], ["C", 0.8333, 0.0, 0.381], ["C", 0.6667, 0.1667, 0.381], ["C", 0.8333, 0.5, 0.381], ["C", 0.0, 0.8333, 0.381], ["C", 0.0, 0.3333, 0.381], ["H", 0.1667, 0.6667, 0.3566], ["H", 0.3333, 0.0, 0.3566], ["H", 0.1667, 0.1667, 0.3566], ["H", 0.3333, 0.5, 0.3566], ["H", 0.5, 0.8333, 0.3566], ["H", 0.5, 0.3333, 0.3566], ["H", 0.6667, 0.6667, 0.3566], ["H", 0.8333, 0.0, 0.3566], ["H", 0.6667, 0.1667, 0.3566], ["H", 0.8333, 0.5, 0.3566], ["H", 0.0, 0.8333, 0.3566], ["H", 0.0, 0.3333, 0.3566], ["Si", 0.9965, 0.4982, 0.0008], ["Si", 0.1649, 0.8322, 0.9986], ["Si", 0.9929, 0.9948, 0.9975], ["Si", 0.1677, 0.3382, 0.9995], ["Si", 0.3329, 0.6682, 0.9998], ["Si", 0.3319, 0.1684, 0.999], ["Si", 0.4968, 0.5, 1.0], ["Si", 0.6636, 0.8337, 0.9995], ["Si", 0.4971, 0.0016, 0.9994], ["Si", 0.6659, 0.3343, 0.0019], ["Si", 0.8298, 0.6653, 0.0013], ["Si", 0.8339, 0.1677, 0.9994], ["C", 0.1648, 0.6661, 0.0135], ["C", 0.3302, 0.0004, 0.0136], ["C", 0.1628, 0.1659, 0.0118], ["C", 0.3325, 0.5023, 0.0146], ["C", 0.498, 0.8354, 0.0136], ["C", 0.4979, 0.3337, 0.0144], ["C", 0.6642, 0.667, 0.0143], ["C", 0.8313, 1.0, 0.0136], ["C", 0.6657, 0.166, 0.0138], ["C", 0.8322, 0.5007, 0.0151], ["C", 0.999, 0.8328, 0.0134], ["C", 0.9997, 0.3338, 0.0145], ["Si", 0.1664, 0.6665, 0.0571], ["Si", 0.3325, 1.0, 0.0569], ["Si", 0.1655, 0.166, 0.0564], ["Si", 0.333, 0.5005, 0.0574], ["Si", 0.4998, 0.8339, 0.0571], ["Si", 0.4993, 0.3334, 0.0574], ["Si", 0.666, 0.6666, 0.0574], ["Si", 0.8332, 1.0, 0.0569], ["Si", 0.6664, 0.1659, 0.0573], ["Si", 0.8333, 0.5002, 0.0579], ["Si", 0.0002, 0.8336, 0.0569], ["Si", 0.0002, 0.3333, 0.0574], ["C", 0.1667, 0.5, 0.0717], ["C", 0.3333, 0.8333, 0.0717], ["C", 0.1667, 1.0, 0.0717], ["C", 0.3333, 0.3333, 0.0717], ["C", 0.5, 0.6667, 0.0717], ["C", 0.5, 0.1667, 0.0717], ["C", 0.6667, 0.5, 0.0717], ["C", 0.8333, 0.8333, 0.0717], ["C", 0.6667, 1.0, 0.0717], ["C", 0.8333, 0.3333, 0.0717], ["C", 0.0, 0.6667, 0.0717], ["C", 0.0, 0.1667, 0.0717], ["Si", 0.1667, 0.5, 0.1149], ["Si", 0.3333, 0.8333, 0.1149], ["Si", 0.1667, 1.0, 0.1149], ["Si", 0.3333, 0.3333, 0.1149], ["Si", 0.5, 0.6667, 0.1149], ["Si", 0.5, 0.1667, 0.1149], ["Si", 0.6667, 0.5, 0.1149], ["Si", 0.8333, 0.8333, 0.1149], ["Si", 0.6667, 1.0, 0.1149], ["Si", 0.8333, 0.3333, 0.1149], ["Si", 0.0, 0.6667, 0.1149], ["Si", 0.0, 0.1667, 0.1149], ["C", 0.1667, 0.6667, 0.1292], ["C", 0.3333, 0.0, 0.1292], ["C", 0.1667, 0.1667, 0.1292], ["C", 0.3333, 0.5, 0.1292], ["C", 0.5, 0.8333, 0.1292], ["C", 0.5, 0.3333, 0.1292], ["C", 0.6667, 0.6667, 0.1292], ["C", 0.8333, 0.0, 0.1292], ["C", 0.6667, 0.1667, 0.1292], ["C", 0.8333, 0.5, 0.1292], ["C", 0.0, 0.8333, 0.1292], ["C", 0.0, 0.3333, 0.1292], ["Si", 0.1667, 0.6667, 0.1723], ["Si", 0.3333, 0.0, 0.1723], ["Si", 0.1667, 0.1667, 0.1723], ["Si", 0.3333, 0.5, 0.1723], ["Si", 0.5, 0.8333, 0.1723], ["Si", 0.5, 0.3333, 0.1723], ["Si", 0.6667, 0.6667, 0.1723], ["Si", 0.8333, 0.0, 0.1723], ["Si", 0.6667, 0.1667, 0.1723], ["Si", 0.8333, 0.5, 0.1723], ["Si", 0.0, 0.8333, 0.1723], ["Si", 0.0, 0.3333, 0.1723], ["C", 1.0, 0.5, 0.1865], ["C", 0.1667, 0.8333, 0.1865], ["C", 0.0, 0.0, 0.1865], ["C", 0.1667, 0.3333, 0.1865], ["C", 0.3333, 0.6667, 0.1865], ["C", 0.3333, 0.1667, 0.1865], ["C", 0.5, 0.5, 0.1865], ["C", 0.6667, 0.8333, 0.1865], ["C", 0.5, 1.0, 0.1865], ["C", 0.6667, 0.3333, 0.1865], ["C", 0.8333, 0.6667, 0.1865], ["C", 0.8333, 0.1667, 0.1865], ["Si", 1.0, 0.5, 0.2297], ["Si", 0.1667, 0.8333, 0.2297], ["Si", 0.0, 0.0, 0.2297], ["Si", 0.1667, 0.3333, 0.2297], ["Si", 0.3333, 0.6667, 0.2297], ["Si", 0.3333, 0.1667, 0.2297], ["Si", 0.5, 0.5, 0.2297], ["Si", 0.6667, 0.8333, 0.2297], ["Si", 0.5, 1.0, 0.2297], ["Si", 0.6667, 0.3333, 0.2297], ["Si", 0.8333, 0.6667, 0.2297], ["Si", 0.8333, 0.1667, 0.2297], ["C", 0.1667, 0.6667, 0.2441], ["C", 0.3333, 0.0, 0.2441], ["C", 0.1667, 0.1667, 0.2441], ["C", 0.3333, 0.5, 0.2441], ["C", 0.5, 0.8333, 0.2441], ["C", 0.5, 0.3333, 0.2441], ["C", 0.6667, 0.6667, 0.2441], ["C", 0.8333, 0.0, 0.2441], ["C", 0.6667, 0.1667, 0.2441], ["C", 0.8333, 0.5, 0.2441], ["C", 0.0, 0.8333, 0.2441], ["C", 0.0, 0.3333, 0.2441], ["H", 0.1667, 0.6667, 0.2685], ["H", 0.3333, 0.0, 0.2685], ["H", 0.1667, 0.1667, 0.2685], ["H", 0.3333, 0.5, 0.2685], ["H", 0.5, 0.8333, 0.2685], ["H", 0.5, 0.3333, 0.2685], ["H", 0.6667, 0.6667, 0.2685], ["H", 0.8333, 0.0, 0.2685], ["H", 0.6667, 0.1667, 0.2685], ["H", 0.8333, 0.5, 0.2685], ["H", 0.0, 0.8333, 0.2685], ["H", 0.0, 0.3333, 0.2685], ["O", 0.8411, 0.6699, 0.6646], ["Zr", 0.3855, 0.5535, 0.9303], ["O", 0.28, 0.8157, 0.7873], ["O", 0.6705, 0.3377, 0.9644], ["O", 0.6344, 0.0443, 0.8462], ["O", 0.3112, 0.6792, 0.8408], ["O", 0.5989, 0.0022, 0.7706], ["O", 0.4819, 0.497, 0.963], ["O", 0.9809, 0.4859, 0.963], ["O", 0.8503, 0.2048, 0.8027], ["O", 0.9661, 0.4633, 0.9064], ["O", 0.5864, 0.645, 0.9105], ["Zr", 0.3116, 0.8361, 0.9292], ["O", 0.9174, 0.1978, 0.8967], ["O", 0.0257, 0.6415, 0.722], ["O", 0.1748, 0.3612, 0.9619], ["O", 0.0817, 0.2147, 0.7219], ["O", 0.1777, 0.9869, 0.7572], ["Zr", 0.4386, 0.613, 0.8191], ["Zr", 0.5009, 0.3009, 0.6923], ["O", 0.703, 0.9978, 0.7149], ["Zr", 0.5193, 0.3511, 0.8242], ["O", 0.8855, 0.7537, 0.8404], ["Zr", 0.9079, 0.1302, 0.6959], ["Zr", 0.6729, 0.8524, 0.751], ["O", 0.1363, 0.3808, 0.8419], ["Zr", 0.8702, 0.4795, 0.6938], ["O", 0.1538, 0.9544, 0.833], ["O", 0.4237, 0.0218, 0.9058], ["La", 0.3036, 0.2499, 0.7582], ["Zr", 0.0753, 0.2022, 0.8722], ["O", 0.534, 0.7188, 0.7818], ["Zr", 0.6891, 0.6575, 0.869], ["O", 0.1481, 0.3291, 0.6628], ["O", 0.6619, 0.3432, 0.9088], ["O", 0.7121, 0.4838, 0.8502], ["O", 0.9454, 0.057, 0.841], ["O", 0.4829, 0.1745, 0.729], ["O", 0.678, 0.3418, 0.6628], ["O", 0.1675, 0.786, 0.8869], ["O", 0.8494, 0.881, 0.8919], ["O", 0.1979, 0.4101, 0.9025], ["O", 0.0997, 0.1714, 0.7892], ["Zr", 0.0659, 0.3381, 0.7977], ["O", 0.4876, 0.0091, 0.9612], ["O", 0.1725, 0.8262, 0.961], ["Zr", 0.3988, 0.9855, 0.7608], ["O", 0.4876, 0.5032, 0.8523], ["La", 0.07, 0.8879, 0.7019], ["Zr", 0.7533, 0.9877, 0.8213], ["O", 0.691, 0.4276, 0.794], ["O", 0.3879, 0.4116, 0.7999], ["O", 0.5075, 0.0028, 0.6615], ["O", 0.3469, 0.1776, 0.9615], ["O", 0.3529, 0.8475, 0.724], ["O", 0.9664, 0.9658, 0.9605], ["O", 0.832, 0.9144, 0.7842], ["O", 0.9836, 0.0096, 0.666], ["Zr", 0.831, 0.5062, 0.9324], ["O", 0.8706, 0.3196, 0.717], ["O", 0.6555, 0.818, 0.663], ["O", 0.8594, 0.6672, 0.9044], ["O", 0.962, 0.475, 0.7856], ["O", 0.3959, 0.3839, 0.7153], ["O", 0.3357, 0.6896, 0.9046], ["Zr", 0.0339, 0.8718, 0.8743], ["O", 0.8334, 0.1775, 0.6601], ["O", 0.9817, 0.5187, 0.8465], ["O", 0.4444, 0.156, 0.7922], ["La", 0.7265, 0.2662, 0.7632], ["O", 0.6341, 0.7744, 0.8396], ["Zr", 0.1608, 0.568, 0.8724], ["Zr", 0.0037, 0.3259, 0.9347], ["O", 0.9906, 0.7334, 0.7845], ["O", 0.6601, 0.8271, 0.9623], ["La", 0.755, 0.2812, 0.8666], ["Zr", 0.8771, 0.576, 0.8163], ["Zr", 0.0386, 0.9447, 0.7953], ["O", 0.1503, 0.0803, 0.8879], ["O", 0.5267, 0.7021, 0.7169], ["Zr", 0.6711, 0.6607, 0.693], ["O", 0.3448, 0.172, 0.6632], ["O", 0.8494, 0.1814, 0.9622], ["O", 0.167, 0.8421, 0.663], ["O", 0.8218, 0.6557, 0.9633], ["La", 0.2453, 0.4714, 0.703], ["Zr", 0.8019, 0.8106, 0.9349], ["Zr", 0.1198, 0.6497, 0.763], ["O", 0.5159, 0.4975, 0.6631], ["La", 0.3793, 0.9599, 0.8442], ["O", 0.5013, 0.2052, 0.8536], ["Zr", 0.5016, 0.1873, 0.9355], ["Zr", 0.4951, 0.8598, 0.6909], ["O", 0.3388, 0.6763, 0.9617], ["O", 0.3481, 0.68, 0.6644], ["O", 0.817, 0.8148, 0.7219], ["O", 0.6922, 0.4891, 0.7116], ["O", 0.0066, 0.503, 0.6614], ["O", 0.1917, 0.497, 0.7649]]}, "definitions": "The barrier for holes is the channel's valence edge less the insulator's, and that for electrons is the insulator's conduction edge less the channel's. By our own rule, the glass's valence edge passes over one filled level for every 20 anions, which in oxides usually puts it 0.2 to 0.7 eV under the highest, and with nitrogen can put it further. Its conduction edge passes over up to as many empty levels that are spread over fewer than ten atoms.", "run_times": ["r²SCAN and HSE06 on the channel's crystal (8 atoms): 8 s on 16 vCPUs (Intel Xeon).", "melt, quench and vibrations of the glass with PET-MAD, 6 runs (87 atoms): 1,608 to 2,473 s each on 4 vCPUs (AMD EPYC).", "r²SCAN relaxation of the glass in the DFT code, 6 runs (87 atoms): 138 to 310 s each on 16 vCPUs (AMD EPYC, Intel Xeon).", "levels of the glass in the DFT code, once with HSE06 and twice with dielectric-dependent PBE0, 6 runs (87 atoms): 218 to 367 s each on 16 vCPUs (AMD EPYC, Intel Xeon).", "melt and quench of the insulator on the channel with PET-MAD, 10 runs (267 atoms): 582 to 2,076 s each on 16 vCPUs (AMD EPYC, Intel Xeon).", "r²SCAN relaxation of the stack in the DFT code, 10 runs (363 atoms): 183 to 547 s each on 16 vCPUs (Intel Xeon)."]}